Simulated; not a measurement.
{"formula": "Ti4V9Al11", "space_group": "Cmmm", "property": "relaxed structure and formation energy", "method": {"name": "r²SCAN", "program": "dft", "known_error": "On magnetic metals in our tests, it missed measured formation enthalpies by 0.08 eV per atom and volumes by 2% on average. Its competing phases and elements may have used any of our builds. Put on one zero, their energies agreed within 0.13 meV per atom in nine of ten, but about one magnetic run in fifty ended in another state."}, "notes": ["A learned potential took the relaxation's first steps, and DFT finished it. No distortion of lower symmetry was looked for, except any that an order of spins or orbitals brings, so the crystal may be unstable against one.", "The hull is built from a list of measured and predicted phases of these elements, in the same method. Most of those were relaxed by a learned potential and then loosely by DFT, which in a few left the potential's cell as it was.", "In our tests the cohesive energies of 22 transition metals missed by 0.4 eV per atom on average, and a compound carries its elements' errors in proportion.", "The states at the Fermi level are averaged over about 0.1 eV.", "A label such as V1 counts that element's sites, in the structure's order.", "The formation energy is relative to ω-Ti (lower in r²SCAN than its usual form), bcc V and fcc Al.", "Our list of phases has no other structure of this formula, so none was compared.", "r²SCAN's large moments on V made several metals' volumes over 5% too large in our tests."], "caution": "Some of these results are doubtful; see the notes after them.", "values": {"formation_energy_eV_per_atom": -0.282, "energy_above_hull_meV_per_atom": 93, "cohesive_energy_eV_per_atom": 4.46, "band_gap_eV": 0.0, "states_at_fermi_level_per_eV_per_atom": 0.55, "unenhanced_sommerfeld_coefficient_mJ_per_K2_per_mol_of_atoms": 1.29, "density_g_per_cm3": 4.34, "volume_Å3_per_atom": 15.08, "magnetic_order": "antiferromagnetic", "kind_of_order_is_decided_in_this_method": true, "net_moment_μB_per_formula_unit": 0.0, "dimensions_of_bonding": 3, "is_polar": false, "nearest_neighbours_Å": {"Ti–V": 2.59, "Al–Al": 2.68, "V–V": 2.72}, "neighbours": {"Ti": "2 V at 2.59 and 2.68 Å, 3 Ti (2 at 2.72 and 1 at 2.76 Å) and 6 Al (2 at 2.76, 2 at 2.81 and 2 at 2.82 Å)", "V1": "4 Ti at 2.59 Å, 2 V at 2.72 Å and 4 Al at 2.84 Å", "V2": "4 V (3 at 2.72 and 1 at 2.81 Å) and 8 Al (4 at 2.76, 2 at 2.77 and 2 at 2.79 Å) [cuboctahedron]", "V3": "1 Ti at 2.68 Å, 3 V at 2.72 Å and 8 Al at 2.75 to 2.89 Å [cuboctahedron]", "Al1 and Al3": "4 Al at 2.72 to 2.85 Å and 8 V at 2.76 Å [cuboctahedron]", "Al2": "3 Al (2 at 2.72 and 1 at 2.85 Å), 4 Ti at 2.81 Å and 6 V (2 at 2.84 and 4 at 2.89 Å)", "Al4": "4 Al (2 at 2.72 and 2 at 2.75 Å), 4 V at 2.77 Å and 4 Ti at 2.82 Å [cuboctahedron]", "Al5": "4 Al (1 at 2.68, 2 at 2.72 and 1 at 2.75 Å), 6 V (2 at 2.75, 2 at 2.79 and 2 at 2.85 Å) and 2 Ti at 2.76 Å [cuboctahedron]"}, "lowest_mixture_of_other_formulas": [{"formula": "TiAl2", "space_group": "I4_1/amd", "share_of_atoms": 0.5, "formation_energy_eV_per_atom": -0.471, "structure_is_from": "the Materials Project"}, {"formula": "V3Al", "space_group": "Fm-3m", "share_of_atoms": 0.5, "formation_energy_eV_per_atom": -0.278, "structure_is_from": "our own calculations"}], "energy_above_that_mixture_meV_per_atom": 93}, "structure": {"cell": {"a": 16.348, "b": 16.269, "c": 2.722}, "sites": [["Ti", "8p", 0.0845, 0.1344, 0], ["V", "2a", 0, 0, 0], ["V", "8p", 0.0861, 0.3808, 0], ["V", "8p", 0.2521, 0.3759, 0], ["Al", "2c", 0.5, 0, 0.5], ["Al", "4h", 0.1527, 0, 0.5], ["Al", "4h", 0.3269, 0, 0.5], ["Al", "4j", 0, 0.26, 0.5], ["Al", "8q", 0.1681, 0.2557, 0.5]], "relaxed_in": "r²SCAN", "before_relaxation": {"source": "a calculated one from the Alexandria database", "space_group": "Cmmm", "cell": {"a": 16.055, "b": 16.542, "c": 2.68}, "sites": [["Ti", "8p", 0.0865, 0.1312, 0], ["V", "2a", 0, 0, 0], ["V", "8p", 0.0851, 0.3782, 0], ["V", "8p", 0.2488, 0.3758, 0], ["Al", "2c", 0.5, 0, 0.5], ["Al", "4h", 0.158, 0, 0.5], ["Al", "4h", 0.3302, 0, 0.5], ["Al", "4j", 0, 0.2581, 0.5], ["Al", "8q", 0.1687, 0.2551, 0.5]]}}, "notes_on_the_results": {"notes": ["Only some starts reach its moments, and DFT often gives such a metal moments that the real one lacks, so this one's may not be real."]}, "run_times": {"relaxation_and_ground_state": ["The learned potential PET-OMat, first guess at the structure, which DFT may not use (24 atoms): 7 s on 4 vCPUs (Intel Xeon).", "r²SCAN single point, 2 runs (24 atoms, 24 k-points, spin-polarised): 47 to 71 s each on 4 vCPUs (Intel Xeon).", "r²SCAN single point, 38 runs: from 5 s (24 atoms, 128 k-points, light settings) to 2.2 min (48 atoms, 81 k-points, spin-polarised, light settings) on 16 vCPUs, summing to 34 min.", "r²SCAN relaxation, 5 runs (spin-polarised): from 41 s (24 atoms, 112 k-points, 6 steps) to 2.8 min (48 atoms, 64 k-points, 6 steps) on 16 vCPUs, summing to 8.2 min.", "r²SCAN single point (24 atoms, 128 k-points, spin-polarised, light settings): 4.5 min on 16 vCPUs (Intel Xeon).", "r²SCAN single point with band energies (48 atoms, 160 k-points, bands at 75 k-points, spin-polarised): 4.3 min on 16 vCPUs (Intel Xeon).", "Together these used 14 vCPU-hours."]}}